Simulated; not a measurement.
{"formula": "Dy4GaSbS9", "space_group": "Aea2", "property": "orbital make-up of the electronic states", "method": {"name": "r²SCAN, with Löwdin's projections of the states", "program": "our DFT code", "known_error": "In our tests on 61 crystals, our DFT code and VASP agreed within 0.05 eV on a centre and 1 point on a share nine times in ten, but another choice of orbitals often changes a share by 10 to 60% of itself, and typically moves a centre by 0.1 eV, or by 0.3 for an early metal's d and 0.7 for a metal's p."}, "notes": ["Our DFT code projects the states on free atoms' orbitals, made orthogonal by Löwdin's method, and our own script averages over energy, so counts and shares are approximate.", "A shell's centre is the mean energy of the middle 80% of its filled states, over all its element's atoms, and its marks are the means around their 10% and 90% points. Its count includes its share of the bonds, so a formally empty shell has one too.", "Energies are from the valence-band top, and states are counted down to −17 eV. A shell may have gaps between its marks, so its centre is a mean and needn't be a level. Weight in a distant band can pull a mark far out, and the centre too.", "The shares of the highest filled and the lowest empty state are means over any states that are degenerate with them. Those within 0.3 eV can differ, since a flatter band nearby can outweigh that state.", "The rest of the states lies in shells that aren't named, such as most elements' outer s, or in no orbital, as between the atoms. Most metals' empty p shells aren't projected on, so their neighbours' counts and shares take in part of that weight.", "The d shell of Dy is wide enough to take in part of the neighbours' states, so its weight in the filled states can be too high.", "These states are calculated without spin–orbit coupling, which would split Sb 5p.", "The remaining notes are on the crystal's structure and ground state.", "Dy is calculated as trivalent, with its 4f electrons held in the core, so their moment and levels are left out. Its PAW file is pslibrary's, regenerated with an added f projector that was set by agreement with VASP.", "The gap in r²SCAN is usually too narrow, but the 4f levels that are left out, above all Pr's and Tb's, can really lie inside a wide gap, and make the real one narrower still.", "The ground state's values with spin–orbit coupling are our DFT code's without it, plus the changes that VASP finds in r²SCAN, since our DFT code can't add it with our PAW files that hold 4f electrons in the core."], "values": {"filled_shells": {"Dy 5d": {"electrons_per_atom": 1.8, "centre_eV": null, "lower_mark_eV": null, "upper_mark_eV": -0.9}, "Ga 4s": {"electrons_per_atom": 0.9, "centre_eV": -7.53, "lower_mark_eV": -13.0, "upper_mark_eV": -4.3}, "Ga 4p": {"electrons_per_atom": 1.7, "centre_eV": null, "lower_mark_eV": null, "upper_mark_eV": -1.8}, "Sb 5s": {"electrons_per_atom": 1.8, "centre_eV": -7.96, "lower_mark_eV": -13.6, "upper_mark_eV": -1.4}, "Sb 5p": {"electrons_per_atom": 2.4, "centre_eV": null, "lower_mark_eV": null, "upper_mark_eV": -0.9}, "S 3p": {"electrons_per_atom": 4.7, "centre_eV": -2.05, "lower_mark_eV": -4.2, "upper_mark_eV": -0.5}}, "shares_within_0.3_eV_of_the_valence_band_top_percent": {"S 3p": 87, "Dy 5d": 5, "Sb 5p": 3, "Sb 5s": 2, "the rest": 2}, "shares_within_0.3_eV_of_the_conduction_band_bottom_percent": {"Dy 5d": 44, "Sb 5p": 22, "S 3p": 16, "Ga 4s": 4, "Ga 4p": 1, "Sb 5s": 1, "the rest": 12}, "shares_of_the_highest_filled_state_percent": {"S 3p": 85, "Dy 5d": 5, "Sb 5p": 4, "Sb 5s": 3, "the rest": 2}, "shares_of_the_lowest_empty_state_percent": {"Dy 5d": 51, "S 3p": 13, "Sb 5p": 11, "Ga 4s": 11, "Sb 5s": 2, "Ga 4p": 1, "the rest": 12}}, "structure": {"cell": {"a": 13.488, "b": 13.842, "c": 14.099}, "sites": [["Dy", "8b", 0.0995, 0.1716, 0], ["Dy", "8b", 0.1039, 0.1093, 0.4534], ["Dy", "8b", 0.1865, 0.1659, 0.719], ["Dy", "8b", 0.1883, 0.3902, 0.4919], ["Ga", "8b", 0.0903, 0.3947, 0.2272], ["Sb", "8b", 0.1141, 0.4204, 0.7634], ["S", "4a", 0, 0, 0.0081], ["S", "4a", 0, 0, 0.6341], ["S", "8b", 0.014, 0.1928, 0.8197], ["S", "8b", 0.0695, 0.254, 0.575], ["S", "8b", 0.0819, 0.0945, 0.257], ["S", "8b", 0.0996, 0.4093, 0.9366], ["S", "8b", 0.1886, 0.3005, 0.1322], ["S", "8b", 0.1968, 0.4866, 0.316], ["S", "8b", 0.2442, 0.2321, 0.3873], ["S", "8b", 0.2464, 0.0578, 0.0713]], "relaxed_in": "r²SCAN", "starting_structure": "a measured one from the Crystallography Open Database"}, "ground_state": {"method": "r²SCAN", "program": "our DFT code", "energy_above_hull_meV_per_atom": 0, "magnetic_order_without_4f_moments": "none"}, "notes_on_the_results": {"notes": ["Part of Dy 5d lies far down, among the s bands, which pull its lower mark down to −11.6 eV, and can pull its centre too, which comes out at −3.38 eV, so neither is given as a value.", "Part of Ga 4p lies far down, among the s bands, which pull its lower mark down to −12.2 eV, and can pull its centre too, which comes out at −6.12 eV, so neither is given as a value.", "Part of Sb 5p lies far down, among the s bands, which pull its lower mark down to −11.7 eV, and can pull its centre too, which comes out at −4.01 eV, so neither is given as a value."]}, "run_times": {"this_property": ["Our DFT code, r²SCAN single point with density of states (60 atoms, 3×3×3 k-mesh, 180-point k-mesh for the density of states): 11 min on 16 vCPUs (Intel Xeon)."]}}